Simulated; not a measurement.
{"formula": "Y12MgFe6", "space_group": "Im-3", "property": "electric field gradients and quadrupole couplings", "method": {"name": "r²SCAN", "program": "dft", "known_error": "In our tests on 74 crystals, none a known magnet or with a U, 83 quadrupole couplings lay typically 10% from the measured ones, but small ones can be far off, and in four salts with nearly degenerate d orbitals Fe's Mössbauer splittings were mostly 1.6 to 3 times too large."}, "notes": ["The gradients are for atoms at rest. Vzz is the tensor's principal value of largest size.", "The gradients are those of the magnetic state, whose order, uneven filling of the orbitals or slight distortion can give a site a gradient or an asymmetry that the structure's symmetry forbids. Where it makes a site's atoms differ, the largest is given.", "The remaining notes are on the crystal's structure and ground state.", "r²SCAN puts the magnetic metals Cr, Fe and Co too low in energy beside many of their compounds, so one that has been made can seem unstable, most of all where that element is among its competing phases.", "r²SCAN can give a metal moments that are too large, or that the real one lacks, and can choose the wrong order."], "caution": "Some of these results are doubtful; see the notes after them.", "values": {"sites": {"Y": {"Vzz_1e21_V_per_m2": -5.61, "asymmetry": 0.07}, "Mg": {"Vzz_1e21_V_per_m2": 0.0}, "Fe": {"Vzz_1e21_V_per_m2": -4.72, "asymmetry": 0.46, "Vzz_axis": "along ⟨100⟩"}}}, "structure": {"cell": {"a": 9.891}, "sites": [["Y", "24g", 0, 0.1936, 0.2983], ["Mg", "2a", 0, 0, 0], ["Fe", "12e", 0.1107, 0, 0.5]], "relaxed_in": "r²SCAN", "starting_structure": "a calculated one from the Alexandria database"}, "ground_state": {"method": "r²SCAN", "program": "dft", "energy_above_hull_meV_per_atom": 94, "magnetic_order": "ferromagnetic"}, "notes_on_the_results": {"notes": ["By Löwdin's projections, Fe's d orbitals hold 6.84 electrons, and dxy + dx²−y² − (dxz + dyz)/2 − dz² is 0.00, with z along the axis of Vzz. These counts move charge from anions to cations, so they compare only between sites with like neighbours, and to about 0.03 electron. A positive imbalance makes Vzz more positive, but uneven p orbitals, which aren't counted, often outweigh it.", "At Y, a coarser mesh of k-points may change the gradient by up to a quarter, or by 0.04 × 10²¹ V/m² where it is small."]}, "run_times": {"this_property": ["r²SCAN single point with electric field gradients, 2 runs (19 atoms, spin-polarised): 23 s (6×6×6 k-mesh) and 42 s (8×8×8 k-mesh) on 16 vCPUs (AMD EPYC).", "r²SCAN single point (19 atoms, 6×6×6 k-mesh, spin-polarised): 62 s on 16 vCPUs (Intel Xeon).", "Together these used 34 vCPU-minutes."]}}